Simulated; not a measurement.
{"material": "Sc(0001) on V₂C(111) (ζ-Fe₂N structure)", "family": "metal films on conducting carbides and nitrides", "design": {"metal": "Sc(0001)", "substrate": "V2C(111)"}, "interface": "Sc(0001) on V₂C(111) (ζ-Fe₂N structure)", "metal_structure": "hcp", "model": "A clean film on a clean face, at 0 K. It is strained to a common cell with at least six of its atoms to a layer, and never to a smaller one or a multiple of that, even where the two lattices match, so it usually meets the face at many different sites. The work of adhesion is the work to part them, or twice the metal's surface energy if that is less. The contact angle follows from it by the Young–Dupré equation.", "method": "r²SCAN+rVV10 with PAW at 450 eV, in the DFT code. The learned potential PET-MAD searched for the face's reconstruction and the film's placing, and DFT relaxed the lowest that it found, with the ceramic's lower half held and the film's outer layers rigid. There is no dipole correction. Each material's crystal and surface energy, and an insulator's band edges, were calculated once beforehand, and aren't among this design's timed runs.", "check_against_measurements": {"summary": "The work of adhesion was compared with published wetting, mostly read at second hand (Samsonov 1980, Xiao 1996, Nicholas 1998, Frage 2002, and others). Nearly all is of liquid drops, whose works were divided by 0.78, the median ratio of the liquids' measured tensions to the calculated surface energies. Only six pairs on these crystals were scored, too few for a verdict. Changes between Ag, Cu, Co and Ni on TiN were 0.89 J/m² off, against 1.68 for predicting none. The one change of substrate was 2.7 J/m² off, against a single doubtful angle for Co on ZrN, so the least change is supported only for a change of metal. On TiN and TiC, Ag, Cu, Co and Sn came out 0.5 to 1.2 J/m² too high. Pairs that reacted in the laboratory or were disputed were left out, though some are allowed here, such as Co on TiC. The angle was not scored, and the height is unchecked. Those six are all on the rock salt structure. Two that were found later, Cu on Mo₂C and Ag on Ti₂SnC, were missed by 0.1 and 0.2 J/m². The second was calculated to wet fully, so its value is just twice silver's surface energy. The other structures are unchecked, as are films of Sb, Bi and compounds.", "properties": {"work of adhesion": {"bar": "missed, with an error in a change of 1.30 J/m² where at most 0.45 was allowed, on 4 independent changes where 8 were needed", "least_change_taken_as_resolved": "1.5 J/m²"}}}, "caution": "Some of these results are doubtful; see the notes after them.", "work_of_adhesion_J_per_m2": 3.0, "work_to_part_J_per_m2": 3.62, "work_to_part_before_sides_relax_J_per_m2": 4.22, "work_to_part_by_PET_MAD_J_per_m2": 3.27, "given_back_as_sides_relax_J_per_m2": {"film": 0.46, "ceramic": 0.15}, "contact_angle_degrees": 0, "metal_surface_energy_J_per_m2": 1.5, "ceramic_surface_energy_mean_of_both_faces_J_per_m2": 3.33, "first_layer_above_highest_ceramic_atom_angstrom": 1.44, "first_layer_to_nearest_ceramic_atom": {"Sc–V": {"least_angstrom": 2.59, "mean_angstrom": 2.75, "film_atoms": 14, "film_atoms_near_the_least": 13, "near_means_within_angstrom": 0.35}, "Sc–C": {"least_angstrom": 2.24, "mean_angstrom": 2.73, "film_atoms": 14, "film_atoms_near_the_least": 8, "near_means_within_angstrom": 0.35}}, "in_the_top_angstrom_of_a_cell_of_the_bare_face": "3 V and 2 C", "area_angstrom2": 133.8, "film_principal_strains": [0.0211, -0.0188], "angle_as_laid_between_film_shortest_in_plane_bond_and_face_shortest_repeat_degrees": 0.0, "k_mesh": [4, 2, 1], "crystals": ["V₂C is indexed in Pbcn, with a = 4.503 Å, b = 5.727 Å, c = 4.994 Å, as DFT relaxed it. It started from the Crystallography Open Database's entry 1533881, which PET-MAD relaxed first."], "structure_relaxed_by_PET_MAD": {"cell_angstrom": [[6.724, 0.0, 0.0], [-2.322, 19.897, 0.0], [0.0, 0.0, 28.537]], "elements": ["V", "V", "V", "V", "V", "V", "V", "V", "V", "C", "C", "C", "C", "C", "C", "V", "V", "V", "V", "V", "V", "C", "C", "C", "C", "C", "C", "V", "V", "V", "V", "V", "V", "V", "V", "V", "V", "V", "V", "V", "V", "V", "V", "V", "V", "C", "C", "C", "C", "C", "C", "V", "V", "V", "V", "V", "V", "C", "C", "C", "C", "C", "C", "V", "V", "V", "V", "V", "V", "V", "V", "V", "V", "V", "V", "V", "V", "V", "V", "V", "V", "C", "C", "C", "C", "C", "C", "V", "V", "V", "V", "V", "V", "C", "C", "C", "C", "C", "C", "V", "V", "V", "V", "V", "V", "V", "V", "V", "Sc", "Sc", "Sc", "Sc", "Sc", "Sc", "Sc", "Sc", "Sc", "Sc", "Sc", "Sc", "Sc", "Sc", "Sc", "Sc", "Sc", "Sc", "Sc", "Sc", "Sc", "Sc", "Sc", "Sc", "Sc", "Sc", "Sc", "Sc", "Sc", "Sc", "Sc", "Sc", "Sc", "Sc", "Sc", "Sc", "Sc", "Sc", "Sc", "Sc", "Sc", "Sc", "Sc", "Sc", "Sc", "Sc", "Sc", "Sc", "Sc", "Sc", "Sc", "Sc", "Sc", "Sc", "Sc", "Sc"], "positions_angstrom": [[2.548, 0.775, 5.5], [-0.468, 7.407, 5.5], [3.241, 14.039, 5.5], [5.268, 0.414, 6.039], [2.252, 7.047, 6.039], [-0.764, 13.679, 6.039], [4.353, 5.203, 6.28], [1.338, 11.836, 6.28], [-1.678, 18.468, 6.28], [2.402, 5.074, 6.149], [-0.614, 11.706, 6.149], [3.095, 18.338, 6.149], [3.93, 1.931, 6.113], [0.915, 8.563, 6.113], [4.624, 15.196, 6.113], [0.477, 4.966, 6.545], [4.186, 11.598, 6.545], [1.171, 18.23, 6.545], [2.511, 3.2, 6.836], [-0.505, 9.832, 6.836], [3.204, 16.465, 6.836], [0.526, 3.021, 6.844], [4.234, 9.653, 6.844], [1.219, 16.285, 6.844], [5.784, 6.359, 6.992], [2.768, 12.991, 6.992], [-0.247, 19.623, 6.992], [5.3, 2.971, 7.198], [2.284, 9.604, 7.198], [-0.731, 16.236, 7.198], [0.631, 1.109, 7.429], [4.34, 7.741, 7.429], [1.325, 14.373, 7.429], [3.469, 0.838, 7.928], [0.453, 7.47, 7.928], [4.162, 14.103, 7.928], [2.506, 5.711, 8.219], [-0.509, 12.343, 8.219], [3.199, 18.975, 8.219], [5.359, 5.434, 8.692], [2.343, 12.066, 8.692], [-0.672, 18.699, 8.692], [0.711, 3.531, 8.929], [4.42, 10.163, 8.929], [1.404, 16.796, 8.929], [5.45, 3.458, 9.151], [2.435, 10.09, 9.151], [-0.58, 16.723, 9.151], [0.234, 0.142, 9.151], [3.943, 6.774, 9.151], [0.927, 13.407, 9.151], [3.465, 3.301, 9.323], [0.45, 9.933, 9.323], [4.159, 16.565, 9.323], [5.549, 1.522, 9.711], [2.546, 8.168, 9.706], [-0.442, 14.805, 9.682], [2.083, 4.674, 9.864], [-0.912, 11.301, 9.883], [2.786, 17.942, 9.884], [3.575, 1.369, 9.92], [0.569, 8.012, 9.912], [4.304, 14.617, 9.842], [1.607, 1.279, 10.157], [5.318, 7.915, 10.142], [2.332, 14.526, 10.103], [0.683, 6.035, 10.325], [4.394, 12.635, 10.296], [1.352, 19.269, 10.344], [3.469, 5.778, 10.8], [0.498, 12.398, 10.832], [4.195, 19.044, 10.824], [5.584, 3.971, 11.072], [2.507, 10.63, 11.108], [-0.516, 17.22, 11.16], [1.619, 3.719, 11.568], [5.4, 10.362, 11.625], [2.406, 16.968, 11.617], [3.694, 1.807, 11.933], [0.699, 8.454, 11.919], [4.484, 15.072, 11.769], [0.208, 5.101, 11.987], [3.93, 11.734, 11.969], [0.902, 18.353, 12.008], [1.723, 1.794, 12.204], [5.445, 8.408, 12.16], [2.514, 15.025, 12.129], [-0.24, 1.62, 12.372], [3.466, 8.237, 12.283], [0.516, 14.879, 12.162], [5.515, 6.451, 12.548], [2.502, 13.077, 12.505], [-0.507, 19.723, 12.637], [5.072, 2.961, 12.809], [2.082, 9.611, 12.838], [-0.963, 16.094, 13.066], [3.557, 6.343, 12.851], [0.538, 13.032, 12.987], [4.26, 19.599, 12.862], [1.598, 6.182, 12.929], [-1.447, 12.928, 12.847], [2.307, 19.461, 12.92], [3.692, 4.352, 12.902], [0.69, 11.012, 13.156], [4.36, 17.625, 13.128], [-0.376, 4.221, 13.597], [3.58, 10.707, 13.56], [0.681, 17.183, 13.524], [3.63, 14.967, 14.366], [7.107, 14.504, 14.916], [5.68, 17.272, 15.536], [4.248, 19.982, 15.106], [9.24, 17.476, 15.5], [7.499, 19.89, 15.327], [6.112, 22.707, 14.464], [1.369, 25.873, 15.119], [9.126, 22.579, 15.062], [4.635, 26.039, 15.436], [3.137, 28.689, 14.452], [3.37, 31.648, 15.344], [6.288, 28.789, 14.97], [6.778, 32.017, 15.307], [5.897, 13.478, 17.868], [9.252, 13.514, 17.869], [7.555, 16.274, 17.86], [5.826, 19.105, 17.987], [4.194, 16.254, 17.942], [9.239, 19.168, 17.968], [7.494, 21.934, 17.791], [5.835, 24.704, 17.855], [4.165, 21.952, 17.79], [9.176, 24.764, 17.853], [7.165, 27.536, 17.854], [5.294, 30.545, 17.769], [3.812, 27.705, 17.778], [8.583, 30.429, 17.648], [4.306, 14.356, 20.444], [7.668, 14.356, 20.444], [5.895, 17.199, 20.444], [4.123, 20.041, 20.444], [9.258, 17.199, 20.444], [7.485, 20.041, 20.444], [5.712, 22.884, 20.444], [3.94, 25.726, 20.444], [9.074, 22.884, 20.444], [7.302, 25.726, 20.444], [5.529, 28.568, 20.444], [3.756, 31.411, 20.444], [8.891, 28.568, 20.444], [7.118, 31.411, 20.444], [6.017, 13.409, 23.037], [9.38, 13.409, 23.037], [7.607, 16.252, 23.037], [5.834, 19.094, 23.037], [4.245, 16.252, 23.037], [9.196, 19.094, 23.037], [7.424, 21.936, 23.037], [5.651, 24.779, 23.037], [4.062, 21.936, 23.037], [9.013, 24.779, 23.037], [7.241, 27.621, 23.037], [5.468, 30.463, 23.037], [3.878, 27.621, 23.037], [8.83, 30.463, 23.037]]}, "structure_relaxed_by_DFT": {"cell_angstrom": [[6.724, 0.0, 0.0], [-2.322, 19.897, 0.0], [0.0, 0.0, 28.537]], "elements": ["V", "V", "V", "V", "V", "V", "V", "V", "V", "C", "C", "C", "C", "C", "C", "V", "V", "V", "V", "V", "V", "C", "C", "C", "C", "C", "C", "V", "V", "V", "V", "V", "V", "V", "V", "V", "V", "V", "V", "V", "V", "V", "V", "V", "V", "C", "C", "C", "C", "C", "C", "V", "V", "V", "V", "V", "V", "C", "C", "C", "C", "C", "C", "V", "V", "V", "V", "V", "V", "V", "V", "V", "V", "V", "V", "V", "V", "V", "V", "V", "V", "C", "C", "C", "C", "C", "C", "V", "V", "V", "V", "V", "V", "C", "C", "C", "C", "C", "C", "V", "V", "V", "V", "V", "V", "V", "V", "V", "Sc", "Sc", "Sc", "Sc", "Sc", "Sc", "Sc", "Sc", "Sc", "Sc", "Sc", "Sc", "Sc", "Sc", "Sc", "Sc", "Sc", "Sc", "Sc", "Sc", "Sc", "Sc", "Sc", "Sc", "Sc", "Sc", "Sc", "Sc", "Sc", "Sc", "Sc", "Sc", "Sc", "Sc", "Sc", "Sc", "Sc", "Sc", "Sc", "Sc", "Sc", "Sc", "Sc", "Sc", "Sc", "Sc", "Sc", "Sc", "Sc", "Sc", "Sc", "Sc", "Sc", "Sc", "Sc", "Sc"], "positions_angstrom": [[2.548, 0.775, 5.5], [-0.468, 7.407, 5.5], [3.241, 14.039, 5.5], [5.268, 0.414, 6.039], [2.252, 7.047, 6.039], [-0.764, 13.679, 6.039], [4.353, 5.203, 6.28], [1.338, 11.836, 6.28], [-1.678, 18.468, 6.28], [2.402, 5.074, 6.149], [-0.614, 11.706, 6.149], [3.095, 18.338, 6.149], [3.93, 1.931, 6.113], [0.915, 8.563, 6.113], [4.624, 15.196, 6.113], [0.477, 4.966, 6.545], [4.186, 11.598, 6.545], [1.171, 18.23, 6.545], [2.511, 3.2, 6.836], [-0.505, 9.832, 6.836], [3.204, 16.465, 6.836], [0.526, 3.021, 6.844], [4.234, 9.653, 6.844], [1.219, 16.285, 6.844], [5.784, 6.359, 6.992], [2.768, 12.991, 6.992], [-0.247, 19.623, 6.992], [5.3, 2.971, 7.198], [2.284, 9.604, 7.198], [-0.731, 16.236, 7.198], [0.631, 1.109, 7.429], [4.34, 7.741, 7.429], [1.325, 14.373, 7.429], [3.469, 0.838, 7.928], [0.453, 7.47, 7.928], [4.162, 14.103, 7.928], [2.506, 5.711, 8.219], [-0.509, 12.343, 8.219], [3.199, 18.975, 8.219], [5.359, 5.434, 8.692], [2.343, 12.066, 8.692], [-0.672, 18.699, 8.692], [0.711, 3.531, 8.929], [4.42, 10.163, 8.929], [1.404, 16.796, 8.929], [5.45, 3.458, 9.151], [2.435, 10.09, 9.151], [-0.58, 16.723, 9.151], [0.234, 0.142, 9.151], [3.943, 6.774, 9.151], [0.927, 13.407, 9.151], [3.465, 3.301, 9.323], [0.45, 9.933, 9.323], [4.159, 16.565, 9.323], [5.562, 1.526, 9.71], [2.545, 8.166, 9.69], [-0.441, 14.802, 9.663], [2.083, 4.682, 9.858], [-0.905, 11.311, 9.879], [2.788, 17.947, 9.877], [3.587, 1.381, 9.911], [0.573, 8.019, 9.898], [4.304, 14.629, 9.833], [1.6, 1.294, 10.128], [5.311, 7.941, 10.105], [2.326, 14.551, 10.056], [0.674, 6.04, 10.31], [4.394, 12.648, 10.285], [1.354, 19.279, 10.322], [3.502, 5.752, 10.781], [0.526, 12.39, 10.829], [4.214, 19.024, 10.804], [5.59, 3.993, 11.053], [2.558, 10.619, 11.078], [-0.462, 17.199, 11.138], [1.611, 3.712, 11.533], [5.394, 10.366, 11.592], [2.387, 16.974, 11.598], [3.695, 1.821, 11.896], [0.702, 8.47, 11.872], [4.499, 15.1, 11.737], [0.221, 5.099, 11.981], [3.953, 11.739, 11.981], [0.911, 18.372, 11.996], [1.73, 1.804, 12.182], [5.456, 8.416, 12.13], [2.547, 15.035, 12.094], [-0.236, 1.617, 12.319], [3.484, 8.233, 12.254], [0.558, 14.891, 12.121], [5.545, 6.476, 12.566], [2.549, 13.106, 12.511], [-0.492, 19.753, 12.6], [5.078, 2.958, 12.788], [2.081, 9.592, 12.806], [-0.943, 16.066, 13.092], [3.589, 6.352, 12.835], [0.598, 13.041, 13.012], [4.28, 19.606, 12.832], [1.641, 6.163, 12.889], [-1.381, 12.954, 12.772], [2.337, 19.45, 12.886], [3.697, 4.366, 12.836], [0.719, 11.018, 13.057], [4.414, 17.635, 13.021], [-0.357, 4.193, 13.555], [3.523, 10.701, 13.523], [0.638, 17.214, 13.51], [3.635, 14.953, 14.353], [7.081, 14.588, 14.834], [5.639, 17.308, 15.472], [4.287, 20.043, 15.047], [9.266, 17.534, 15.372], [7.491, 19.872, 15.26], [6.174, 22.663, 14.414], [1.394, 25.926, 15.073], [9.137, 22.495, 14.987], [4.642, 26.047, 15.376], [3.164, 28.73, 14.412], [3.27, 31.764, 15.23], [6.297, 28.718, 14.902], [6.646, 32.075, 15.22], [5.852, 13.456, 17.757], [9.224, 13.474, 17.787], [7.542, 16.294, 17.67], [5.79, 19.114, 17.887], [4.163, 16.203, 17.804], [9.237, 19.19, 17.872], [7.434, 21.93, 17.686], [5.82, 24.698, 17.763], [4.139, 21.976, 17.675], [9.133, 24.751, 17.743], [7.113, 27.531, 17.764], [5.195, 30.481, 17.54], [3.739, 27.7, 17.685], [8.476, 30.381, 17.414], [4.303, 14.322, 20.32], [7.665, 14.322, 20.32], [5.892, 17.164, 20.32], [4.12, 20.006, 20.32], [9.255, 17.164, 20.32], [7.482, 20.006, 20.32], [5.709, 22.849, 20.32], [3.937, 25.691, 20.32], [9.072, 22.849, 20.32], [7.299, 25.691, 20.32], [5.526, 28.533, 20.32], [3.754, 31.376, 20.32], [8.888, 28.533, 20.32], [7.116, 31.376, 20.32], [6.015, 13.374, 22.912], [9.377, 13.374, 22.912], [7.604, 16.216, 22.912], [5.832, 19.059, 22.912], [4.242, 16.216, 22.912], [9.194, 19.059, 22.912], [7.421, 21.901, 22.912], [5.648, 24.744, 22.912], [4.059, 21.901, 22.912], [9.01, 24.744, 22.912], [7.238, 27.586, 22.912], [5.465, 30.428, 22.912], [3.876, 27.586, 22.912], [8.827, 30.428, 22.912]]}, "work_of_adhesion_is_capped": "The calculated work to part is larger than the metal's own work of cohesion, so the work of adhesion is the latter. The work to part is the interface's, and a margin of under about 0.1 J/m² doesn't settle which would break first.", "notes_on_the_results": {"warnings": ["The first layer's atoms have moved sideways against one another by 1.1 Å in rms, so that layer has turned or rearranged under the rest of the film, and the results are for that structure. In PET-MAD this placing takes 3.27 J/m² to part, against a median of 3.26 for all 16."]}, "run_times": ["search of a film's placings with PET-MAD (164 atoms): 128 s on 16 vCPUs (AMD EPYC).", "r²SCAN+rVV10 relaxation of a slab, 5 runs (56 to 164 atoms): 87 to 1,513 s each on 16 vCPUs (AMD EPYC, Intel Xeon)."]}